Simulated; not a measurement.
{"formula": "CaY2Zn2", "space_group": "P4/mbm", "property": "electric field gradients and quadrupole couplings", "method": {"name": "r²SCAN", "program": "dft", "known_error": "These runs use the DFT code's usual PAW data, as the ground state did."}, "notes": ["The gradients are for atoms at rest. Vzz is the tensor's principal value of largest size. A coupling is the size of eQVzz/h, for the isotope's tabulated quadrupole moment Q (Stone, IAEA, INDC(NDS)-0833, 2021).", "The gradients are those of the magnetic state, whose order, uneven filling of the orbitals or slight distortion can give a site a gradient or an asymmetry that the structure's symmetry forbids. Where it makes a site's atoms differ, the largest is given. An NQR line leaves out the hyperfine field of that order, which would split it."], "caution": "Some of these results are doubtful; see the notes after them.", "structure": {"cell": {"a": 8.229, "c": 3.846}, "sites": [["Ca", "2a", 0, 0, 0], ["Y", "4h", 0.1635, 0.6635, 0.5], ["Zn", "4g", 0.3718, 0.8718, 0]], "relaxed_in": "r²SCAN", "starting_structure": "a calculated one from the Alexandria database"}, "values": {"sites": {"Ca": {"Vzz_1e21_V_per_m2": 2.85, "asymmetry": 0.13, "isotope": "43Ca", "quadrupole_coupling_size_MHz": 2.81, "highest_NQR_line_MHz": 0.602}, "Y": {"Vzz_1e21_V_per_m2": 4.57, "asymmetry": 0.26}, "Zn": {"Vzz_1e21_V_per_m2": 3.25, "asymmetry": 0.6, "Vzz_axis": "along c", "isotope": "67Zn", "quadrupole_coupling_size_MHz": 9.59, "highest_NQR_line_MHz": 2.71}}}, "ground_state": {"method": "r²SCAN", "program": "dft", "energy_above_hull_meV_per_atom": 79, "magnetic_order": "antiferromagnetic"}, "notes_on_the_results": {"notes": ["At Ca and Y, a coarser mesh of k-points may change the gradient by up to a quarter, or by 0.04 × 10²¹ V/m² where it is small.", "The remaining notes are on the crystal's structure and ground state.", "DFT often gives a metal weak moments that the real one lacks, so this one's may not be real.", "In its magnetic order, a distortion strains the crystal by up to 0.3%, which is averaged out in the structure that is given."]}, "run_times": {"this_property": ["r²SCAN single point with electric field gradients (10 atoms, 1,470 k-points, spin-polarised): 7.4 min on 16 vCPUs (Intel Xeon).", "r²SCAN single point with electric field gradients on a coarser k-mesh as a check (10 atoms, 720 k-points, spin-polarised): 2.2 min on 16 vCPUs (Intel Xeon).", "Together these used 2.6 vCPU-hours."]}}